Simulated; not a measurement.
{"formula": "La2Ti2O7", "space_group": "P2_1", "property": "relaxed structure and ground state", "method": {"name": "PBE+D3", "program": "dft", "in_general": "The crystal is relaxed with density functional theory in a plane-wave PAW code, using PBE+D3, with spin. That is PBE, a GGA functional, with the D3(BJ) correction for dispersion forces. DFT starts from a learned potential's guess (PET-MAD or PET-OMat) where that lies near the starting structure, and from the starting structure too where the guess goes far. A few collinear magnetic orders are tried wherever a moment survives, and the relaxation keeps the starting symmetry unless such an order lowers it. All this is at 0 K, for perfectly ordered crystals, without zero-point energy, spin–orbit coupling or a Hubbard U."}, "values": {"volume_Å3_per_atom": 12.69, "density_g_per_cm3": 5.78, "formation_energy_eV_per_atom": -3.394, "band_gap_eV": 2.91, "least_direct_gap_eV": 2.93, "magnetic_order": "none"}, "structure": {"cell": {"a": 7.77, "b": 5.555, "c": 13.083, "beta": 98.58}, "sites": [["La", "2a", 0.1471, 0, 0.0807], ["La", "2a", 0.2271, 0.5914, 0.4039], ["La", "2a", 0.2795, 0.0976, 0.6158], ["La", "2a", 0.3503, 0.5502, 0.8876], ["Ti", "2a", 0.0319, 0.585, 0.6197], ["Ti", "2a", 0.0765, 0.0562, 0.8224], ["Ti", "2a", 0.417, 0.5515, 0.1739], ["Ti", "2a", 0.4724, 0.0864, 0.3785], ["O", "2a", 0.0355, 0.3297, 0.5184], ["O", "2a", 0.028, 0.8985, 0.6853], ["O", "2a", 0.0843, 0.7939, 0.9077], ["O", "2a", 0.1079, 0.3888, 0.7276], ["O", "2a", 0.1239, 0.2763, 0.9305], ["O", "2a", 0.1741, 0.6389, 0.1956], ["O", "2a", 0.2229, 0.0475, 0.391], ["O", "2a", 0.2732, 0.6655, 0.5927], ["O", "2a", 0.3275, 0.0143, 0.8082], ["O", "2a", 0.3811, 0.2772, 0.1043], ["O", "2a", 0.4047, 0.7652, 0.0602], ["O", "2a", 0.4368, 0.4029, 0.3162], ["O", "2a", 0.4743, 0.3293, 0.5203], ["O", "2a", 0.4935, 0.8942, 0.2694]], "relaxed_in": "PBE+D3", "starting_structure": "a measured one from the Crystallography Open Database", "before_relaxation": {"space_group": "P2_1", "cell": {"a": 7.8, "b": 5.546, "c": 13.011, "beta": 98.6}, "sites": [["La", "2a", 0.1475, 0, 0.0836], ["La", "2a", 0.2259, 0.587, 0.4007], ["La", "2a", 0.2789, 0.0913, 0.6138], ["La", "2a", 0.3502, 0.5387, 0.8909], ["Ti", "2a", 0.032, 0.5783, 0.6191], ["Ti", "2a", 0.078, 0.0467, 0.8228], ["Ti", "2a", 0.4167, 0.5438, 0.1737], ["Ti", "2a", 0.4729, 0.0815, 0.38], ["O", "2a", 0.03, 0.3173, 0.516], ["O", "2a", 0.033, 0.8813, 0.687], ["O", "2a", 0.089, 0.7873, 0.909], ["O", "2a", 0.098, 0.3723, 0.726], ["O", "2a", 0.121, 0.2633, 0.932], ["O", "2a", 0.175, 0.6203, 0.2], ["O", "2a", 0.224, 0.0423, 0.391], ["O", "2a", 0.275, 0.6433, 0.59], ["O", "2a", 0.327, 0.0183, 0.812], ["O", "2a", 0.387, 0.2723, 0.102], ["O", "2a", 0.401, 0.7523, 0.06], ["O", "2a", 0.441, 0.3863, 0.311], ["O", "2a", 0.479, 0.3153, 0.52], ["O", "2a", 0.483, 0.8783, 0.271]]}}, "measured": ["Measured at an unlisted temperature: a = 7.800 Å, b = 5.546 Å, c = 13.011 Å and β = 98.60° (Gasperin, Acta Crystallographica B, 1975; COD 1001022). The relaxed volume is 0.3% larger. In the measured cell, the relaxed fractional coordinates put every atom within 0.10 Å of its measured place."], "notes_on_the_results": {"notes": ["Relaxed La₂Ti₂O₇: space group P2_1, 44 atoms in the primitive cell, 12.69 Å³ per atom, 5.78 g/cm³", "Neighbours: La1 has 7 O at 2.37 to 2.52 Å. La2 has 10 O at 2.37 to 3.03 Å [2 more O at 3.34 to 3.36 Å]. La3 has 9 O at 2.42 to 2.92 Å [3 more O at 3.16 to 3.17 Å]. La4 has 8 O at 2.43 to 2.78 Å [2 more O at 3.15 to 3.19 Å]. Ti1, Ti2, Ti3 and Ti4 have 6 O (5 at 1.78 to 2.02 and 1 at 2.26 to 2.31 Å) [TiO₆ octahedron, uneven bonds, angles 78 to 103°]. O1 and O13 have 2 Ti (1 at 1.94 to 1.95 and 1 at 2.26 to 2.29 Å) and 3 La at 2.46 to 2.75 Å. O2, O6, O8 and O12 have 2 Ti at 1.94 to 2.02 Å (138 to 149° apart) and 2 La at 2.37 to 2.71 Å. O3, O5 and O11 have 1 Ti at 1.83 to 1.89 Å and 3 La at 2.43 to 2.53 Å. O4 and O14 have 2 Ti (1 at 1.81 and 1 at 2.26 to 2.31 Å) (150 to 151° apart) and 2 La at 2.67 to 2.75 Å. O7 has 2 Ti at 1.97 and 1.98 Å (165° apart) and 3 La (1 at 2.54, 1 at 2.92 and 1 at 3.03 Å). O9 has 2 Ti at 1.97 and 2.00 Å (163° apart) and 2 La at 2.53 and 2.78 Å. O10 has 1 Ti at 1.78 Å and 2 La at 2.37 and 2.43 Å. The shortest La–Ti distance is 3.32 Å, Ti–Ti 3.70 Å and La–La 3.87 Å.", "Formation energy: −3.394 eV per atom, from double hcp La (space group P6_3/mmc), ω-Ti (space group P6/mmm; PBE+D3 puts this form 15 meV per atom lower than hcp Ti) and O₂ molecules.", "Magnetism: no moments survive from a start with parallel spins.", "Band gap (PBE+D3): 2.91 eV, indirect, from a point near k = (0, 0.18, 0) to Γ. At their nearest, the two edges' k-points lie 0.21 Å⁻¹ apart. The least direct gap is 2.93 eV, at Γ. Here k is in the reciprocal axes of the conventional cell."]}, "run_times": {"this_calculation": ["The learned potential PET-MAD, first guess at the structure, which DFT may not use (44 atoms): 22 s on 4 vCPUs (AMD EPYC).", "PBE+D3 single point, 2 runs (44 atoms): 17 s (18 k-points, spin-polarised) and 28 s (80 k-points) on 16 vCPUs (AMD EPYC).", "PBE+D3 relaxation (44 atoms, 18 k-points, 7 steps): 20 s on 16 vCPUs (AMD EPYC).", "PBE+D3 single point with band energies, 2 runs (44 atoms, 18 k-points): 16 s (bands at 15 k-points) and 35 s (bands at 72 k-points) on 16 vCPUs (AMD EPYC).", "s-dftd3, D3 dispersion energies at several volumes (44 atoms): 1 s on 4 vCPUs (AMD EPYC).", "Together these used 32 vCPU-minutes."]}}